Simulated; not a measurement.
{"formula": "Mg8Zn2In", "space_group": "C2/m", "property": "plasma frequency and Fermi velocity", "method": {"name": "r²SCAN", "program": "The DFT code and BoltzTraP2 26.3.1", "known_error": "In our tests on 28 metals, its plasma frequencies missed the measured ones by 13% in the median and were mostly too high, most of all in the magnets Fe and FeSn, at 1.7 and 2.6 times the measured."}, "notes": ["BoltzTraP2 interpolated the bands from 15164 irreducible k-points. The sums over the Fermi surface are at 300 K, without spin–orbit coupling. The plasma frequency is Drude's, unscreened. All electrons are taken to have one mean free path λ, which isn't calculated. Correlations that make electrons heavier are left out."], "structure": {"cell": {"a": 7.953, "b": 12.493, "c": 5.041, "beta": 108.42}, "sites": [["Mg", "4g", 0, 0.2367, 0], ["Mg", "4i", 0.3937, 0, 0.1989], ["Mg", "8j", 0.2011, 0.123, 0.5977], ["Zn", "4h", 0, 0.309, 0.5], ["In", "2a", 0, 0, 0]], "relaxed_in": "r²SCAN", "starting_structure": "a calculated one from the Alexandria database"}, "values": {"plasma_frequency_eV": 5.59, "rms_fermi_velocity_1e5_m_per_s": 8.08, "resistivity_times_mean_free_path_1e-16_ohm_m2": 13.8, "lowest_plasma_frequency_eV": 5.35, "highest_plasma_frequency_eV": 6.0, "resistivity_times_mean_free_path_along_best_axis_1e-16_ohm_m2": 12.3, "resistivity_times_mean_free_path_along_worst_axis_1e-16_ohm_m2": 15.3}, "ground_state": {"method": "r²SCAN", "program": "dft", "energy_above_hull_meV_per_atom": 68, "magnetic_order": "none"}, "notes_on_the_results": {"notes": ["The plasma frequency is 6.00 eV at 16° from a, 5.40 along b and 5.35 at 16° from the normal to the ab plane, with a root mean square of 5.59. On their own k-mesh, these sums have 0.40 states per eV and atom at the Fermi level.", "The resistivity times λ is 12.3 × 10⁻¹⁶ Ω m² at 4° from [10−1], 14.1 along b and 15.3 at 23° from [101], with a harmonic mean of 13.8."]}, "run_times": {"this_property": ["r²SCAN single point with band energies, 19 runs (11 atoms, 200 k-points): from 8 s (bands at 248 k-points) to 76 s (bands at 2,167 k-points) on 16 vCPUs, summing to 11 min.", "BoltzTraP2, band interpolation and Boltzmann transport, 4 runs (11 atoms, 7 bands): from 7 s (97 irreducible k-points) to 23 s (1,846 irreducible k-points) on 4 vCPUs, summing to 53 s.", "BoltzTraP2, band interpolation and Boltzmann transport, 2 runs (11 atoms, 7 bands): 57 s (5,414 irreducible k-points) and 13 min (15,164 irreducible k-points) on 32 vCPUs.", "Together these used 11 vCPU-hours."]}}